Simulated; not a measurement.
{"formula": "BaPTe3", "space_group": "P2_1/c", "property": "orbital make-up of the electronic states", "method": {"name": "r²SCAN+rVV10, with Löwdin's projections of the states", "program": "our DFT code", "known_error": "In our tests on 61 crystals, our DFT code and VASP agreed within 0.05 eV on a centre and 1 point on a share nine times in ten, but another choice of orbitals often changes a share by 10 to 60% of itself, and typically moves a centre by 0.1 eV, or by 0.3 for an early metal's d and 0.7 for a metal's p."}, "notes": ["Our DFT code projects the states on free atoms' orbitals, made orthogonal by Löwdin's method, and our own script averages over energy, so counts and shares are approximate.", "A shell's centre is the mean energy of the middle 80% of its filled states, over all its element's atoms, and its marks are the means around their 10% and 90% points. Its count includes its share of the bonds, so a formally empty shell has one too.", "Energies are from the valence-band top, and states are counted down to −17 eV. A shell may have gaps between its marks, so its centre is a mean and needn't be a level. Weight in a distant band can pull a mark far out, and the centre too.", "The shares of the highest filled and the lowest empty state are means over any states that are degenerate with them. Those within 0.3 eV can differ, since a flatter band nearby can outweigh that state.", "The rest of the states lies in shells that aren't named, such as most elements' outer s, or in no orbital, as between the atoms. Most metals' empty p shells aren't projected on, so their neighbours' counts and shares take in part of that weight.", "The empty d shell of Ba is projected on for the shares, and not for the counts.", "The d shell of Ba is wide enough to take in part of the neighbours' states, so its weight in the filled states can be too high.", "These states are calculated without spin–orbit coupling, which would split Ba 5p and Te 5p.", "The remaining notes are on the crystal's structure and ground state.", "The gap in r²SCAN+rVV10 is typically 20 to 30% too narrow, by our tests."], "values": {"filled_shells": {"Ba 5p": {"electrons_per_atom": 6.0, "centre_eV": -12.89, "lower_mark_eV": -13.1, "upper_mark_eV": -12.4}, "P 3p": {"electrons_per_atom": 3.2, "centre_eV": -5.45, "lower_mark_eV": -10.9, "upper_mark_eV": -2.3}, "Te 5s": {"electrons_per_atom": 1.9, "centre_eV": -10.22, "lower_mark_eV": -12.5, "upper_mark_eV": -6.1}, "Te 5p": {"electrons_per_atom": 4.6, "centre_eV": -1.72, "lower_mark_eV": -4.9, "upper_mark_eV": -0.4}}, "shares_within_0.3_eV_of_the_valence_band_top_percent": {"Te 5p": 89, "Ba 5d": 6, "P 3p": 1, "Te 5s": 1, "the rest": 3}, "shares_within_0.3_eV_of_the_conduction_band_bottom_percent": {"Te 5p": 55, "P 3p": 10, "Ba 5d": 7, "Te 5s": 2, "the rest": 26}, "shares_of_the_highest_filled_state_percent": {"Te 5p": 90, "Ba 5d": 6, "Te 5s": 2, "P 3p": 1, "the rest": 2}, "shares_of_the_lowest_empty_state_percent": {"Te 5p": 53, "P 3p": 11, "Ba 5d": 7, "Te 5s": 3, "the rest": 27}}, "structure": {"cell": {"a": 7.745, "b": 8.346, "c": 13.169, "beta": 124.66}, "sites": [["Ba", "4e", 0.2212, 0.0903, 0.2531], ["P", "4e", 0.1023, 0.6046, 0.0579], ["Te", "4e", 0.1449, 0.1991, 0.9597], ["Te", "4e", 0.2718, 0.7159, 0.9617], ["Te", "4e", 0.3493, 0.5023, 0.2667]], "relaxed_in": "r²SCAN+rVV10", "starting_structure": "a calculated one from the Alexandria database"}, "ground_state": {"method": "r²SCAN+rVV10", "program": "our DFT code", "energy_above_hull_meV_per_atom": 16, "magnetic_order": "none"}, "notes_on_the_results": {"notes": ["The highest energy at which Ba 5p holds most of the states is −12.80 eV, and the next band begins 0.25 eV above that."]}, "run_times": {"this_property": ["Our DFT code, r²SCAN+rVV10 single point with density of states, 2 runs (20 atoms, 36 k-points, 245-point k-mesh for the density of states): 71 to 80 s each on 16 vCPUs (AMD EPYC).", "Of these, the runs added for the analysis of the shells (methods run: r²SCAN+rVV10) used 19 vCPU-minutes.", "Of these, the runs added for the analysis of the band edges (methods run: r²SCAN+rVV10) used 21 vCPU-minutes.", "A calculation may also rest on runs that weren't added for it."]}}